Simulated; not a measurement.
{"material": "amorphous Sn₈₀Zr₂₀ oxide", "family": "amorphous oxide semiconductors", "design": {"base": "Sn", "second": "Zr", "second_percent": 20, "third": null, "third_percent": 0, "fourth": null, "fourth_percent": 0}, "nominal_atomic_percent": {"O": 66.67, "Sn": 26.67, "Zr": 6.67}, "method": "One cell of this glass, which learned potentials quenched from the melt and DFT then relaxed. One cell's values scatter about the glass's. Springs kept the hot anions from pairing. So fast a quench leaves more disorder than a real glass has, and the composition may really crystallise or unmix. VASP then calculated the cells in r²SCAN+rVV10 at one k-point, without spin. A cell counts as relaxed if no force is over 0.15 eV/Å. A learned potential proposes how the ions follow a strain or a field, and directions in which it slides are pinned. That can leave one cell's modulus a fifth too high. The moduli are Voigt's averages, an upper bound. Neighbours are counted within 1.32 times the cation's usual distance to its three nearest anions, and their means are over the cations. The mean bond length averages each kind of bond's median. The formation energy is from the elements' crystals and molecules, whose runs had their own cutoff and k-meshes, with no correction. The electrons' responses are plain r²SCAN's. The spectrum is of independent electrons on a finer mesh, with the empty bands raised by HSE06's shift. Tauc's line is fitted where α is 30,000 to 200,000 per cm, and no gap is given where it ends well below the cells' lowest transitions. The index is at 633 nm, from ε∞ in a finite field, with that spectrum's dispersion.", "check_against_measurements": {"summary": "Against measurements on dense films and bulk glasses of oxides and oxynitrides, this method's mean error, and its root-mean-square error in a change, were: density 1% low and 5% (45 cases); Young's modulus 18% low and 21% (29 cases); index 1% high and 3% (34 cases); dielectric constant κ 3% low and 37% (76 cases); Tauc gap 13% low and 23% (31 cases, and 1 with no value). Over amorphous materials of all sorts, they were 1% high and 2% for 50 bond lengths, and 1% high and 13% for 53 coordination numbers. No formation energy or thermal conductivity was compared.", "properties": {"density": {"bar": "met", "least_change_taken_as_resolved": "12%"}, "Young's modulus": {"bar": "missed, with an error in a change of 21% (23% among films), against a bar of 11% and 64% for predicting no change", "least_change_taken_as_resolved": "26%"}, "refractive index": {"bar": "missed, with an error in a change of 4.1% among films, against a bar of 3.5% and 19% for predicting no change", "least_change_taken_as_resolved": "7%"}, "dielectric constant κ": {"bar": "missed, with an error in a change of 37% (45% among films), against a bar of 15% and 90% for predicting no change", "least_change_taken_as_resolved": "57%"}, "mean bond length": {"bar": "missed, with an error in a change of 2.7% among films, against a bar of 2% and 22% for predicting no change", "least_change_taken_as_resolved": "4%"}, "mean coordination number": {"bar": "missed, with an error in a change of 13% (15% among films), against a bar of 10% and 69% for predicting no change", "least_change_taken_as_resolved": "17%"}}}, "atoms_in_the_cell": {"O": 68, "Sn": 27, "Zr": 7}, "density_g_per_cm3": 6.24, "youngs_modulus_gpa": 115.211, "mean_coordination": 5.853, "mean_bond_length_angstrom": 2.085, "formation_energy_ev_per_atom": -2.112, "bulk_modulus_gpa": 111.093, "shear_modulus_gpa": 43.405, "failures": [], "structure_from_the_learned_potential": {"cubic_cell_side_angstrom": 10.951, "positions_angstrom": {"O": [[9.948, 4.109, 8.771], [7.783, 1.294, 3.887], [6.345, 1.702, 7.5], [7.549, 10.626, 8.898], [6.907, 6.196, 3.782], [10.768, 5.306, 0.184], [5.777, 6.518, 9.144], [5.796, 6.576, 1.293], [2.156, 4.729, 8.668], [2.548, 10.107, 10.74], [5.957, 1.413, 10.249], [10.221, 2.96, 1.246], [10.748, 9.512, 0.61], [6.101, 3.763, 5.038], [0.865, 4.631, 2.903], [9.676, 1.225, 7.229], [10.189, 9.346, 6.655], [6.252, 0.087, 5.438], [1.502, 7.64, 1.598], [9.218, 7.269, 1.975], [1.638, 5.971, 6.364], [3.28, 4.543, 5.222], [8.402, 3.054, 5.988], [2.926, 5.246, 1.491], [4.692, 3.835, 10.623], [3.474, 7.525, 7.952], [1.557, 8.496, 5.37], [0.065, 7.033, 8.169], [4.979, 7.992, 5.946], [7.428, 3.459, 9.118], [0.824, 1.063, 9.359], [4.768, 10.141, 8.67], [1.829, 3.115, 0.165], [8.319, 7.452, 9.185], [5.153, 1.524, 3.382], [7.892, 5.493, 0.322], [3.508, 2.128, 8.734], [1.865, 9.584, 8.136], [3.64, 10.291, 5.735], [3.488, 8.977, 2.129], [4.733, 4.299, 7.623], [10.695, 9.536, 3.239], [1.012, 3.287, 6.85], [10.041, 10.157, 9.12], [2.248, 10.432, 3.529], [6.275, 0.236, 1.451], [7.915, 9.353, 3.579], [7.697, 9.052, 0.422], [8.473, 4.235, 3.318], [7.46, 3.074, 1.26], [10.575, 2.2, 3.798], [3.172, 6.942, 10.513], [5.202, 4.001, 2.406], [9.2, 1.854, 10.163], [2.504, 2.421, 3.529], [3.314, 6.825, 3.685], [10.156, 4.722, 5.861], [3.807, 2.113, 5.845], [6.878, 6.129, 6.354], [5.232, 8.705, 10.728], [9.097, 0.4, 1.563], [5.449, 9.051, 3.777], [0.899, 0.838, 5.983], [0.214, 6.741, 3.878], [1.051, 0.833, 1.2], [7.186, 8.952, 6.773], [8.892, 7.267, 5.255], [3.726, 1.374, 0.933]], "Sn": [[0.01, 6.347, 1.827], [0.343, 10.862, 7.712], [1.813, 5.662, 4.387], [10.366, 0.411, 10.848], [0.229, 5.108, 7.668], [10.396, 2.553, 5.778], [1.552, 9.691, 1.689], [8.158, 1.651, 8.512], [1.106, 2.791, 2.082], [6.773, 2.0, 5.541], [1.62, 7.818, 7.246], [3.509, 8.764, 9.58], [10.495, 8.395, 4.822], [8.881, 2.265, 2.55], [5.472, 2.953, 8.996], [2.955, 3.446, 7.18], [6.965, 5.051, 2.101], [4.368, 3.309, 4.091], [9.129, 9.262, 1.917], [6.321, 10.388, 10.524], [2.514, 1.273, 10.385], [8.708, 8.997, 8.122], [2.552, 0.846, 4.89], [2.855, 4.791, 10.545], [6.418, 10.757, 3.372], [6.957, 7.214, 10.634], [5.334, 9.905, 6.813]], "Zr": [[3.455, 8.809, 4.212], [6.917, 7.875, 4.871], [3.771, 7.047, 1.547], [9.237, 4.044, 10.593], [8.2, 5.072, 5.202], [5.43, 2.203, 1.245], [5.182, 6.313, 7.386]]}}, "structure_relaxed_by_dft": {"cubic_cell_side_angstrom": 10.948, "positions_angstrom": {"O": [[9.952, 4.08, 8.747], [7.792, 1.287, 3.891], [6.344, 1.716, 7.498], [7.551, 10.63, 8.9], [6.89, 6.193, 3.775], [10.784, 5.309, 0.162], [5.796, 6.529, 9.14], [5.794, 6.573, 1.288], [2.143, 4.725, 8.661], [2.562, 10.116, 10.745], [5.927, 1.411, 10.257], [10.214, 2.967, 1.241], [10.76, 9.508, 0.607], [6.096, 3.766, 5.046], [0.844, 4.614, 2.916], [9.683, 1.234, 7.231], [10.172, 9.357, 6.644], [6.268, 0.077, 5.447], [1.504, 7.644, 1.592], [9.222, 7.265, 1.964], [1.632, 5.975, 6.358], [3.268, 4.539, 5.231], [8.403, 3.044, 5.974], [2.89, 5.238, 1.501], [4.68, 3.837, 10.622], [3.466, 7.52, 7.961], [1.556, 8.505, 5.378], [0.04, 7.035, 8.149], [4.963, 7.99, 5.934], [7.429, 3.463, 9.133], [0.832, 1.06, 9.355], [4.762, 10.14, 8.66], [1.82, 3.112, 0.161], [8.343, 7.45, 9.205], [5.166, 1.531, 3.393], [7.897, 5.486, 0.321], [3.508, 2.124, 8.725], [1.854, 9.579, 8.145], [3.645, 10.294, 5.738], [3.498, 8.966, 2.134], [4.732, 4.306, 7.626], [10.698, 9.54, 3.232], [1.025, 3.28, 6.83], [10.042, 10.15, 9.121], [2.256, 10.428, 3.532], [6.256, 0.238, 1.453], [7.921, 9.343, 3.573], [7.691, 9.05, 0.433], [8.472, 4.237, 3.312], [7.445, 3.067, 1.26], [10.57, 2.193, 3.793], [3.168, 6.939, 10.514], [5.193, 4.01, 2.411], [9.194, 1.848, 10.16], [2.503, 2.418, 3.532], [3.307, 6.811, 3.69], [10.16, 4.714, 5.852], [3.818, 2.11, 5.848], [6.874, 6.127, 6.343], [5.238, 8.71, 10.714], [9.086, 0.399, 1.551], [5.455, 9.059, 3.778], [0.902, 0.831, 5.978], [0.225, 6.752, 3.872], [1.04, 0.836, 1.204], [7.175, 8.926, 6.794], [8.898, 7.26, 5.247], [3.696, 1.391, 0.971]], "Sn": [[0.018, 6.343, 1.817], [0.341, 10.861, 7.71], [1.802, 5.649, 4.384], [10.367, 0.41, 10.842], [0.231, 5.103, 7.66], [10.4, 2.55, 5.771], [1.561, 9.7, 1.694], [8.161, 1.663, 8.5], [1.104, 2.785, 2.083], [6.764, 1.998, 5.534], [1.616, 7.815, 7.248], [3.507, 8.769, 9.58], [10.495, 8.399, 4.817], [8.877, 2.264, 2.545], [5.474, 2.961, 8.996], [2.961, 3.443, 7.181], [6.96, 5.046, 2.096], [4.363, 3.318, 4.097], [9.138, 9.26, 1.909], [6.331, 10.392, 10.525], [2.522, 1.28, 10.381], [8.713, 8.992, 8.125], [2.562, 0.847, 4.891], [2.833, 4.792, 10.544], [6.433, 10.754, 3.375], [6.965, 7.215, 10.638], [5.337, 9.892, 6.809]], "Zr": [[3.462, 8.8, 4.222], [6.923, 7.872, 4.859], [3.765, 7.036, 1.553], [9.243, 4.043, 10.579], [8.198, 5.074, 5.2], [5.42, 2.208, 1.25], [5.181, 6.319, 7.383]]}}, "run_times": ["melt and quench on the learned potential PET-MAD-S 1.6 (with VASP's single points, to correct its pressure), 6 runs (99 to 102 atoms): 2,541 to 9,850 s each on 16 vCPUs (AMD EPYC, Intel Xeon).", "r²SCAN+rVV10 relaxation in VASP, 6 runs (99 to 102 atoms): 357 to 1,522 s each on 16 vCPUs (AMD EPYC, Intel Xeon).", "r²SCAN response to a field in VASP, 4 runs (99 to 102 atoms): 1,739 to 6,108 s each on 16 vCPUs (AMD EPYC, Intel Xeon).", "r²SCAN+rVV10 force constants in VASP, 4 runs (99 to 102 atoms): 623 to 1,470 s each on 16 vCPUs (AMD EPYC, Intel Xeon).", "r²SCAN+rVV10 elastic constants in VASP, 6 runs (99 to 102 atoms): 979 to 1,872 s each on 16 vCPUs (AMD EPYC, Intel Xeon).", "HSE06 levels in VASP, 4 runs (99 to 102 atoms): 309 to 435 s each on 16 vCPUs (AMD EPYC, Intel Xeon).", "r²SCAN optical spectrum in VASP, 4 runs (99 to 102 atoms): 1,529 to 1,806 s each on 16 vCPUs (AMD EPYC, Intel Xeon)."]}